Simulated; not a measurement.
{"formula": "Cu3N", "space_group": "Pm-3m", "property": "the electronic and static permittivities, Born charges and optical vibrations at Γ", "method": {"name": "the dielectric response, starting from the crystal as relaxed in HSE06", "program": "our DFT code", "run_in": "HSE06", "as_run": ["Our DFT code calculated the response to a field and the vibrations at Γ by perturbation theory in HSE06, for the relaxed crystal."], "by_quantity": ["birefringence: HSE06, of the electrons alone, at long wavelengths; in size", "refractive index: HSE06, of the electrons alone, at long wavelengths"], "in_general": "Perturbation theory gives the electronic permittivity and, except in most magnets, the Born charges. Where it can't take the ground state's functional, another stands in. Harmonic vibrations give the ions' part. Against measurements, r²SCAN's electronic permittivity was typically 5% off (HSE06's 2%), at worst 31% high or 66% low, and the top frequency 3%. Across 120 crystals, r²SCAN's static permittivity was typically 4% off below 20, and 21% above. Our DFT code gives the electrons' response and force constants. A repeat uses VASP. Our own scripts take slopes where runs give only forces or Berry phases, impose symmetry and sum rules, find the modes, and apply Gonze and Lee's formulas."}, "notes": ["Our DFT code calculated the response to a field and the vibrations at Γ by perturbation theory in HSE06, for the relaxed crystal."], "values": {"electronic_permittivity": 8.11, "static_permittivity": 8.5, "refractive_index": 2.848, "birefringence": 0, "lowest_optical_vibration_at_Γ_in_cm⁻¹": 106, "highest_vibration_at_Γ_without_the_longitudinal_shift_in_cm⁻¹": 660, "highest_vibration_at_Γ_with_the_longitudinal_shift_in_cm⁻¹": 674}, "structure": {"cell": {"a": 3.82}, "sites": [["Cu", "3c", 0, 0.5, 0.5], ["N", "1b", 0.5, 0.5, 0.5]], "relaxed_in": "HSE06", "starting_structure": "a measured one from the Crystallography Open Database"}, "notes_on_the_results": {"notes": ["Electronic permittivity ε∞, with the ions held: 8.11. Well below the gap and above the vibrations, the mean gives a refractive index of 2.848.", "Born charges in e, as means over directions: Cu +0.48 (principal values +0.02, +0.02 and +1.41), N −1.44.", "Static permittivity, with the ions free and the cell held: 8.48. Of the 0.37 that the ions add to the mean, 0.36 comes from the vibration at 660 cm⁻¹ (kinetic energy 84% N and 16% Cu). The polar vibrations' mean frequency, weighted by what each adds and taken over inverse squares, is 660 cm⁻¹. That leaves out those under 660 cm⁻¹, which together add under 0.01.", "Optical vibrations at Γ, without the longitudinal shift, in cm⁻¹: 106 (×3), 175* (×3), 660* (×3). Those marked * are infrared-active. The lowest one's kinetic energy is 100% Cu, and the highest one's 84% N and 16% Cu. With the field that a long polar wave brings, the highest frequency in any direction is 674 cm⁻¹."]}, "run_times": {"this_calculation": ["Our DFT code, HSE06 DFPT Γ-point phonons with their ground state (4 atoms, 500 k-points): 86 s on 16 vCPUs (AMD EPYC).", "Our DFT code, HSE06 single point (4 atoms, 128 k-points): 4 s on 16 vCPUs (Intel Xeon).", "Our DFT code, HSE06 DFPT permittivity and Born charges with their ground state (4 atoms, 128 k-points, 360-point non-uniform k-mesh for the field's response in a reduced basis, 4×4×4 k-mesh for the exact exchange in that response): 1.9 min on 16 vCPUs (AMD EPYC).", "Together these used 54 vCPU-minutes."]}}